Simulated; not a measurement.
{"material": "amorphous Ta₂O₅", "defect": "Se in place of O", "method": "These results are calculated by density functional theory, in the hybrid HSE06 unless a key names another functional. The film is modelled by 6 periodic cells, with no surface, which were chosen from 8 for a low energy and a wide gap. First the learned potential PET-MAD-S 1.6 quenched them from the melt at about 70 K/ps, with springs to keep hot anions from pairing. r²SCAN then aged each by keeping whichever of over 100 local disturbances lowered it, and r²SCAN+rVV10 relaxed it to zero stress. Plain r²SCAN then relaxed its atoms once more. Each site is a random O atom of a cell. The film only relaxes about the defect, and isn't melted or annealed with it, so an impurity that was there during growth may be bonded otherwise. Our plane-wave PAW DFT code relaxed each charge at fixed volume and spin, first in r²SCAN (500 eV) from distorted starts and from the neighbouring charges' structures, and then in HSE06 (450 eV) from the best of those, at Γ. Spin–orbit coupling and zero-point motion are left out. Charged cells have Kumagai and Oba's correction, and vertical levels that of Gake et al., both in our own code, with the film's dielectric constants from perturbation theory in r²SCAN, at Γ in one to three of its cells.", "known_error": "In our tests, mostly on vacancies, H and main-group guests in oxides and nitrides, a site's thermodynamic level in HSE06 moved by 0.05 eV in VASP at the same structures (root mean square), by 0.2 in a cell four times as large, and by 0.2 with 60% more starts, which moved a mean of six sites by 0.1. Most hardly moved, and a few by 1 eV or more. Those starts moved HSE06's vertical levels by 0.4 eV, and formation energies in both HSE06 and r²SCAN by 0.2, apart from two sites in Si₃N₄. Where we compared them, HSE06's gaps of such cells lay from about 1.5 eV under measured ones (SiO₂ and AlN) to about 1 over (Nb₂O₅), so whether a level near an edge is in a real film's gap isn't settled.", "check_against_measurements": "In HSE06, eleven vertical levels in amorphous oxides were 0.9 eV from measured absorption, photoemission and detrapping energies (root mean square), which misses our bar of 0.6, though an absorption also has the attraction that these leave out. The error in a change was 1.2 eV, against 2.1 for predicting none. HSE06's thermodynamic levels in two silicate glasses failed against redox potentials in melts: under 80% of pairs were in order, and changes were worse than predicting none. A melt compensates each charge and these cells don't, and the errors follow the defect's charge, by about 1 eV for each unit.", "definitions": "A level is the Fermi level at which two relaxed charges are equal in energy, whatever barrier lies between them. A vertical level keeps the atoms of its first charge, and has no attraction between electron and hole. Each method's edges are its own highest filled and lowest empty levels of the same cell with nothing added. They can be tail states, and they and the film's own traps can lie on the miscoordinated atoms that a fast quench leaves. U is the level at which a charge gains an electron less that at which it loses one. It is given only at sites where every carrier is on or beside the defect, so its mean needn't be the difference of the mean levels. A carrier counts as spread if under about half of it lies in a sphere of 15 atoms' volume. So small a cell can't hold a shallow, hydrogen-like state. A state with no unpaired electron is spin-restricted. Each method has its own state of each charge, which is the lowest that it found, except that one with a spread carrier has to be 0.7 eV lower to count, and one with a carrier trapped elsewhere 0.5 eV. Charges that weren't tried can be lower, as the film itself can trap further carriers. A bond is any contact within 0.45 Å of the covalent radii's sum that no third atom bridges at over 80°. Formation energies have the Fermi level at the method's own valence edge, and exchange atoms with trigonal Se and O₂ molecules. They leave out what the glass itself gained, where undoing the defect shows a gain. An atom's spin or share is that in its Voronoi cell.", "charges_tried": ["+2", "+1", "0", "−1"], "site": "1 of 6", "place_angstrom": [7.89, 5.47, 5.55], "bonds_of_the_O_that_was_there_in_r2scan": "Ta at 1.89, Ta at 1.91 Å", "the_host_cells_atoms_by_number_of_bonds_in_r2scan": {"O": {"2": 53, "3": 22}, "Ta": {"5": 9, "6": 20, "7": 1}}, "structure_before_relaxing_made_from_the_r2scan_host": {"lattice_angstrom": [[11.413, -0.349, -0.217], [-0.349, 11.32, 0.13], [-0.217, 0.13, 11.125]], "positions_angstrom": {"O1": [8.39, 8.03, 9.64], "O2": [5.21, 3.06, 1.51], "O3": [7.69, 10.3, 8.72], "O4": [4.25, 1.83, 8.13], "O5": [6.27, 1.08, 4.28], "O6": [5.85, 6.81, 9.1], "O7": [4.13, 5.44, 6.31], "O8": [10.69, 1.02, 4.06], "O9": [8.63, 0.53, 6.04], "O10": [5.92, 9.08, 10.5], "O11": [3.2, 9.25, 10.87], "O12": [-0.06, 3.34, 7.17], "O13": [9.57, 10.36, 0.02], "O14": [6.86, 10.73, 1.04], "O15": [0.57, 10.47, 2.25], "O16": [1.5, 1.7, 1.94], "O17": [8.65, 8.27, 1.44], "O18": [6.28, 3.87, 9.94], "O19": [6.14, 5.51, 0.68], "O20": [3.11, 7.39, 8.04], "O21": [9.28, 5.94, 2.8], "O22": [1.87, -0.03, 10.65], "O23": [9.98, 3.54, 9.46], "O24": [7.25, 4.32, 3.04], "O25": [9.88, 3.52, 2.8], "O26": [8.43, 2.85, 4.96], "O27": [3.79, 1.83, 3.54], "O28": [4.26, 0.06, 5.82], "O29": [0.79, 9.4, 8.11], "O30": [2.76, 4.32, 2.14], "O31": [4.85, 0.27, 10.2], "O32": [7.99, 2.65, 7.74], "O33": [5.07, 8.6, 1.82], "O34": [8.62, 4.3, 0.26], "O35": [10.56, 4.83, 5.13], "O36": [10.38, 7.06, 7.51], "O37": [-0.1, 9.56, 10.89], "O38": [4.64, -0.11, 1.82], "O39": [7.36, 7.9, 7.12], "O40": [9.51, 7.58, 5.26], "O41": [2.03, 5.76, 4.74], "O42": [10.84, 8.05, 3.03], "O43": [1.51, 5.67, 7.2], "O44": [3.31, 2.27, -0.01], "O45": [3.38, 6.04, 10.67], "O46": [-0.06, 10.22, 5.11], "O47": [5.37, 9.81, 4.08], "O48": [7.79, 2.05, 1.37], "O49": [1.08, 4.5, 9.56], "O50": [0.58, 5.94, 2.25], "O51": [5.66, 3.14, 6.14], "O52": [4.26, 6.37, 3.05], "O53": [8.23, 5.36, 8.29], "O54": [10.3, 0.76, 1.53], "O55": [6.51, 0.71, 7.27], "O56": [1.75, 1.97, 8.68], "O57": [1.31, 8.18, 5.63], "O58": [0.87, 3.44, 4.14], "O59": [4.16, 7.89, 5.22], "O60": [0.0, 1.75, 10.65], "O61": [-0.08, 3.71, 1.16], "O62": [7.08, 7.5, 3.71], "O63": [2.76, 10.75, 8.67], "O64": [1.24, 7.51, 9.92], "O65": [10.34, 6.47, 0.13], "O66": [8.16, 1.45, 9.95], "O67": [2.15, 7.98, 2.87], "O68": [8.76, 9.84, 3.85], "O69": [9.85, 9.88, 6.76], "O70": [5.2, 9.53, 7.87], "O71": [10.32, 0.97, 8.2], "O72": [2.59, 10.44, 4.03], "O73": [3.85, 4.58, 8.75], "O74": [2.52, 3.27, 6.22], "Ta75": [1.1, 9.34, 3.69], "Ta76": [3.37, 2.61, 1.91], "Ta77": [4.61, 0.02, 3.74], "Ta78": [1.64, 9.44, 9.86], "Ta79": [-0.04, 2.52, 2.77], "Ta80": [3.16, 1.22, 9.7], "Ta81": [8.88, 4.51, 4.22], "Ta82": [5.29, 7.96, 3.55], "Ta83": [5.01, 10.03, 0.52], "Ta84": [5.13, 5.49, 10.12], "Ta85": [-0.27, 8.85, 6.7], "Ta86": [9.63, 10.88, 5.09], "Ta87": [9.72, 8.22, -0.1], "Ta88": [4.08, 3.7, 7.03], "Ta89": [6.92, 3.82, 1.33], "Ta90": [2.92, 6.97, 6.23], "Ta91": [0.11, 2.85, 9.08], "Ta92": [0.8, 4.33, 5.88], "Ta93": [10.36, 4.92, 1.32], "Ta94": [4.39, 11.24, 7.65], "Ta95": [8.16, 3.8, 9.28], "Ta96": [2.38, 6.06, 2.94], "Ta97": [8.63, 6.63, 6.84], "Ta98": [8.56, 0.57, 0.56], "Ta99": [8.53, 0.69, 8.09], "Ta100": [6.61, 8.67, 8.83], "Ta101": [0.32, 0.05, 0.55], "Ta102": [9.0, 7.9, 3.32], "Ta103": [2.12, 6.02, 9.21], "Ta104": [7.01, 1.89, 5.72], "Se105": [7.89, 5.47, 5.55]}}, "gap_in_hse06_ev": 4.85, "gap_in_r2scan_ev": 3.75, "levels": [{"charges": "+2/+1", "above_valence_edge_in_hse06_ev": 3.48, "below_conduction_edge_in_hse06_ev": 1.37, "above_valence_edge_in_r2scan_ev": 2.66}, {"charges": "+1/0", "above_valence_edge_in_hse06_ev": 2.51, "below_conduction_edge_in_hse06_ev": 2.34, "above_valence_edge_in_r2scan_ev": 1.76}, {"charges": "0/−1", "above_valence_edge_in_hse06_ev": 4.68, "below_conduction_edge_in_hse06_ev": 0.17, "above_valence_edge_in_r2scan_ev": 3.82, "notes_on_hse06": ["Here the spin changes on the atoms beside the Se, and hardly on the Se itself."]}, {"charges": "+2/0", "above_valence_edge_in_hse06_ev": 3.0, "below_conduction_edge_in_hse06_ev": 1.86, "above_valence_edge_in_r2scan_ev": 2.21}], "vertical_levels": [{"from_charge": "+1", "to_charge": "+2", "above_valence_edge_in_hse06_ev": 0.88, "below_conduction_edge_in_hse06_ev": 3.97}, {"from_charge": "+1", "to_charge": "0", "above_valence_edge_in_hse06_ev": 3.88, "below_conduction_edge_in_hse06_ev": 0.97}, {"from_charge": "0", "to_charge": "+1", "above_valence_edge_in_hse06_ev": 0.94, "below_conduction_edge_in_hse06_ev": 3.92}, {"from_charge": "−1", "to_charge": "0", "above_valence_edge_in_hse06_ev": 3.21, "below_conduction_edge_in_hse06_ev": 1.64}], "u_by_charge_in_hse06_ev": {"+1": -0.97, "0": 2.17}, "states_in_hse06": [{"charge": "+2", "unpaired_electrons": 0, "carriers": "on or beside the defect", "lowest_of_the_charges_tried_at_fermi_levels": "below 3.00 eV", "formation_energy_in_r2scan_ev": -0.25, "correction_included_in_hse06_ev": 0.51, "bonds_of_the_added_Se": "O at 1.86, Ta at 2.75, Ta at 2.92 Å", "new_bonds_between_anions": ["O7–Se105 at 1.86 Å"], "unpaired_electrons_tried_in_either_method": [0, 2], "starts": {"HSE06": 1, "r²SCAN": 15}, "largest_force_ev_per_angstrom": 0.019, "relaxed_positions_of_atoms_that_moved_over_0.15_angstrom": {"O3": [7.6, 10.4, 8.85], "O7": [4.39, 5.44, 6.28], "O8": [10.51, 1.11, 3.96], "O15": [0.24, 10.27, 2.37], "O16": [1.46, 1.54, 1.93], "O17": [9.13, 8.34, 1.54], "O21": [9.51, 6.02, 2.6], "O24": [7.42, 4.42, 2.88], "O26": [8.25, 3.25, 5.12], "O29": [0.56, 9.34, 8.2], "O30": [2.74, 4.23, 2.29], "O33": [4.92, 8.7, 1.92], "O36": [10.0, 7.09, 6.96], "O39": [7.36, 8.1, 7.17], "O40": [8.49, 6.34, 4.91], "O42": [10.62, 7.99, 4.31], "O46": [0.03, 10.53, 5.3], "O50": [0.7, 5.9, 1.9], "O52": [4.09, 6.53, 2.86], "O53": [8.04, 5.26, 8.22], "O57": [1.41, 8.34, 5.82], "O62": [7.09, 7.73, 3.37], "O65": [10.36, 6.46, -0.05], "O67": [1.75, 7.92, 3.07], "O69": [9.63, 9.82, 6.67], "Ta75": [1.02, 9.44, 3.85], "Ta81": [9.03, 4.61, 4.09], "Ta87": [9.84, 8.24, -0.18], "Ta88": [4.06, 3.57, 7.15], "Ta90": [2.79, 7.04, 6.25], "Ta93": [10.42, 4.91, 1.15], "Ta97": [8.18, 6.55, 6.85], "Se105": [5.99, 5.77, 5.39]}}, {"charge": "+1", "unpaired_electrons": 1, "carriers": "on or beside the defect", "formation_energy_in_r2scan_ev": 2.41, "correction_included_in_hse06_ev": 0.21, "bonds_of_the_added_Se": "Ta at 2.57, Ta at 2.68 Å", "atoms_with_most_spin": [{"atom": "Se105", "spin": 0.7}, {"atom": "O40", "spin": 0.14, "from_the_added_atom_angstrom": 2.5, "bonds": "Ta at 2.00, Ta at 2.06, Ta at 2.08 Å"}], "unpaired_electrons_tried_in_either_method": [1], "starts": {"HSE06": 1, "r²SCAN": 19}, "largest_force_ev_per_angstrom": 0.05, "relaxed_positions_of_atoms_that_moved_over_0.15_angstrom": {"O7": [4.04, 5.31, 6.28], "O8": [10.55, 1.09, 4.01], "O15": [0.29, 10.3, 2.35], "O17": [9.08, 8.35, 1.52], "O21": [9.41, 6.02, 2.64], "O24": [7.38, 4.42, 2.83], "O26": [8.32, 3.02, 4.91], "O29": [0.69, 9.49, 8.2], "O33": [4.91, 8.67, 1.84], "O36": [10.34, 7.11, 7.03], "O39": [7.48, 8.03, 7.18], "O40": [8.8, 6.63, 4.96], "O42": [10.75, 8.05, 4.08], "O46": [0.11, 10.54, 5.28], "O50": [0.62, 5.93, 2.02], "O52": [4.13, 6.45, 2.95], "O57": [1.52, 8.35, 5.74], "O62": [7.07, 7.65, 3.42], "O67": [1.92, 7.98, 2.95], "O69": [9.73, 9.75, 6.64], "Ta81": [8.87, 4.71, 4.17], "Ta85": [-0.12, 9.01, 6.67], "Ta87": [9.85, 8.23, -0.17], "Ta97": [8.5, 6.6, 6.94], "Se105": [6.68, 5.47, 5.51]}}, {"charge": "0", "unpaired_electrons": 0, "lowest_of_the_charges_tried_at_fermi_levels": "above 3.00 eV and below 4.68 eV", "formation_energy_in_r2scan_ev": 4.17, "bonds_of_the_added_Se": "Ta at 2.57, Ta at 2.59, Ta at 2.73 Å", "other_minima": [{"uncorrected_energy_over_this_in_hse06_ev": 0.34, "unpaired_electrons": 0}], "unpaired_electrons_tried_in_either_method": [0], "starts": {"HSE06": 2, "r²SCAN": 10}, "largest_force_ev_per_angstrom": 0.043, "relaxed_positions_of_atoms_that_moved_over_0.15_angstrom": {"O7": [3.98, 5.25, 6.25], "O15": [0.31, 10.34, 2.37], "O17": [9.1, 8.33, 1.55], "O21": [9.42, 6.0, 2.65], "O24": [7.34, 4.44, 2.82], "O26": [8.47, 2.85, 4.7], "O29": [0.69, 9.51, 8.21], "O36": [10.38, 7.1, 7.03], "O38": [4.84, -0.07, 1.9], "O40": [8.8, 6.62, 4.95], "O42": [10.77, 8.06, 4.09], "O46": [0.12, 10.55, 5.3], "O50": [0.62, 5.96, 2.0], "O51": [5.22, 2.74, 6.03], "O52": [4.13, 6.46, 2.97], "O53": [8.37, 5.34, 8.42], "O57": [1.56, 8.36, 5.76], "O59": [4.31, 7.74, 5.27], "O62": [7.07, 7.6, 3.45], "O65": [10.35, 6.45, -0.02], "O67": [1.93, 8.01, 2.98], "O69": [9.73, 9.72, 6.62], "O74": [2.32, 3.14, 6.23], "Ta75": [1.14, 9.49, 3.83], "Ta77": [4.77, 0.1, 3.82], "Ta81": [8.83, 4.67, 4.16], "Ta85": [-0.1, 9.0, 6.66], "Ta88": [3.89, 3.53, 7.02], "Ta104": [7.07, 2.19, 5.75], "Se105": [6.87, 4.91, 5.83]}}, {"charge": "−1", "unpaired_electrons": 1, "carriers": "on or beside the defect", "lowest_of_the_charges_tried_at_fermi_levels": "above 4.68 eV", "formation_energy_in_r2scan_ev": 7.99, "correction_included_in_hse06_ev": -0.1, "bonds_of_the_added_Se": "Ta at 2.48, Ta at 2.48 Å", "shortest_new_or_shortened_unbridged_contacts_between_the_films_cations": ["Ta81–Ta97 at 3.11 Å"], "atoms_with_most_spin": [{"atom": "Ta81", "spin": 0.35, "from_the_added_atom_angstrom": 2.5, "bonds": "O at 1.88, O at 1.99, O at 2.04, O at 2.07, O at 2.08, Se at 2.48, Ta at 3.11 Å"}, {"atom": "Ta97", "spin": 0.26, "from_the_added_atom_angstrom": 2.5, "bonds": "O at 1.84, O at 1.98, O at 1.98, O at 2.02, Se at 2.48, Ta at 3.11 Å"}], "unpaired_electrons_tried_in_either_method": [1], "starts": {"HSE06": 1, "r²SCAN": 13}, "largest_force_ev_per_angstrom": 0.022, "relaxed_positions_of_atoms_that_moved_over_0.15_angstrom": {"O24": [7.32, 4.28, 2.85], "O35": [10.47, 4.85, 5.25], "O39": [7.53, 7.92, 7.19], "O51": [5.54, 3.02, 6.12], "O62": [7.09, 7.71, 3.46], "Ta81": [8.75, 4.61, 4.28], "Ta97": [8.67, 6.55, 6.71], "Se105": [6.78, 5.64, 5.39]}}]}